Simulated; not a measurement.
{"formula": "Tm2Al3Si2", "space_group": "C2/m", "property": "surface energy and work function", "of": {"face": "(1 1 -2)", "termination": "Si, with Tm2Al3 at 0.47 Å beneath it as cut"}, "method": {"name": "r²SCAN on a slab", "program": "our DFT code", "known_error": "In our r²SCAN tests, work functions were 0.2 eV too low on average and up to 0.7 (37 faces of 16 crystals), and five elements' mean surface energies within 21% of measurement; compounds' are untested."}, "notes": ["The surface stress is rough: in our test on one face of a metal, it went from 0.8 to 1.9 N/m with the mesh and the thickness.", "The slab is bare and stoichiometric. A learned potential (PET-OMat) chose its cut and starting positions, from which r²SCAN relaxed it. A reconstruction may have been missed, and no other thickness was tried.", "The remaining notes are on the crystal's structure and ground state.", "Tm is calculated as trivalent, with its 4f electrons held in the core, so their moment and levels are left out. Its PAW file is pslibrary's, regenerated with an added f projector that was set by agreement with VASP."], "structure": {"cell": {"a": 10, "b": 3.994, "c": 6.53, "beta": 100.5}, "sites": [["Tm", "4i", 0.3807, 0, 0.6774], ["Al", "2a", 0, 0, 0], ["Al", "4i", 0.306, 0, 0.1321], ["Si", "4i", 0.0934, 0, 0.6396]], "relaxed_in": "r²SCAN", "starting_structure": "a measured one from the Crystallography Open Database", "slab": {"atoms": 35, "thickness_A": 12.6, "surface_cell": {"a": 5.38, "b": 9.57, "gamma": 82.1}}}, "values": {"surface_energy_J_per_m2": 1.16, "work_function_eV": 3.92, "tensile_surface_stress_averaged_over_directions_N_per_m": 1.1, "outer_atoms_move_out_from_slab_middle_A": {"Si": 0.08}}, "ground_state": {"method": "r²SCAN", "program": "our DFT code", "energy_above_hull_meV_per_atom": 0, "magnetic_order_without_4f_moments": "none"}, "notes_on_the_results": {"notes": ["The cut breaks 11.8 Tm–Al (2.99 to 3.19 Å), 7.8 Al–Si (2.58 to 2.69 Å), 7.8 Tm–Si (2.92 to 2.96 Å), 5.9 Al–Al (2.74 to 3.02 Å) and 2.0 Tm–Tm (3.62 Å) bonds per nm², for the two new faces together."]}, "run_times": {"this_property": ["The learned potential PET-OMat, first guess at the structure, which DFT may not use (7 atoms): 10 s on 4 vCPUs (Intel Xeon).", "The learned potential PET-OMat, screening and relaxations of candidate slabs, 3 runs (at most 112 atoms): from 32 s (1 face) to 1.7 min (15 faces) on 16 vCPUs, summing to 2.8 min.", "Our DFT code, r²SCAN relaxation in a fixed cell, 4 runs (cell with vacuum): from 20 s (14 atoms, 100 k-points, 5 steps) to 52 s (42 atoms, 24 k-points, 6 steps) on 16 vCPUs (AMD EPYC), summing to 2.5 min.", "Our DFT code, r²SCAN single point, 8 runs: from 17 s (7 atoms, 2,156 k-points) to 58 s (35 atoms, 66 k-points, cell with vacuum) on 16 vCPUs (AMD EPYC), summing to 4.4 min.", "Together these used 2.6 vCPU-hours.", "These runs were for 4 cuts of its faces together."]}}